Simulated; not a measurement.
{"formula": "RbKSiTe2Se", "space_group": "C2/m", "property": "electric field gradients and quadrupole couplings", "method": {"name": "r²SCAN+rVV10", "program": "dft", "known_error": "In our tests on 74 crystals, 83 quadrupole couplings of various elements lay typically 10% from the measured ones, and within 25% four times in five, though small ones can be far off."}, "notes": ["The gradients are for atoms at rest. Vzz is the tensor's principal value of largest size. A coupling is the size of eQVzz/h, for the isotope's tabulated quadrupole moment Q (Stone, IAEA, INDC(NDS)-0833, 2021). A site's number counts its element's sites in the structure's order.", "Spin–orbit coupling is left out, which can move the gradients at and beside Te. In our tests it moved some heavy elements' by next to nothing, and Bi's in Bi₂Se₃ by over half.", "The remaining notes are on the crystal's structure and ground state.", "Without spin–orbit coupling, a narrow gap in r²SCAN+rVV10 of a compound of Sb, Te, Hg or Tl can be too wide as well as too narrow."], "values": {"sites": {"Rb": {"Vzz_1e21_V_per_m2": -2.78, "asymmetry": 0.52, "isotope": "87Rb", "quadrupole_coupling_size_MHz": 8.98, "highest_NQR_line_MHz": 4.69}, "K": {"Vzz_1e21_V_per_m2": 0.77, "asymmetry": 0.78, "Vzz_axis": "at 64° to its shortest bond (to Se)", "isotope": "39K", "quadrupole_coupling_size_MHz": 1.12, "highest_NQR_line_MHz": 0.614}, "Si": {"Vzz_1e21_V_per_m2": -2.94, "asymmetry": 0.66}, "Te1": {"Vzz_1e21_V_per_m2": -46.3, "asymmetry": 0.57}, "Te2": {"Vzz_1e21_V_per_m2": 54.8, "asymmetry": 0.07}, "Se": {"Vzz_1e21_V_per_m2": 30.3, "asymmetry": 0.15}}}, "structure": {"cell": {"a": 13.838, "b": 7.406, "c": 10.177, "beta": 124.17}, "sites": [["Rb", "4i", 0.199, 0, 0.8387], ["K", "4i", 0.4177, 0, 0.6192], ["Si", "4i", 0.1294, 0, 0.1944], ["Te", "4g", 0, 0.2539, 0], ["Te", "4i", 0.116, 0, 0.4255], ["Se", "4i", 0.3047, 0, 0.2348]], "relaxed_in": "r²SCAN+rVV10", "starting_structure": "a calculated one from the Open Quantum Materials Database"}, "ground_state": {"method": "r²SCAN+rVV10", "program": "dft", "energy_above_hull_meV_per_atom": 22, "magnetic_order": "none"}, "run_times": {"this_property": ["r²SCAN+rVV10 single point with electric field gradients (12 atoms, 100 k-points): 21 s on 16 vCPUs (Intel Xeon)."]}}